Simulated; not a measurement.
{"property": "core-level binding energies and their shifts (XPS)", "surface": "hydroxylated α-Al₂O₃(0001), with 5.1 terminal OH and 5.1 bridging OH per nm²", "species": "The face's own top atoms, with nothing added.", "structure_from": "r²SCAN+rVV10 in our DFT code relaxed it.", "series": ["Core levels of α-Al₂O₃(0001), changing how the surface is ended"], "slab": "The slab was cut from the bulk crystal, with 4 Al–O₃–Al layers, of which the lowest is held. Water was split on it, at places that were sought with the learned potential PET-MAD and ranked in r²SCAN+rVV10. Its back has the same ending, which is held too. Here its cell has 28 H, 98 O and 56 Al in all, on 1.37 nm².", "definition": "A binding energy is the energy that takes one electron out of that atom's core shell, with the other electrons relaxed and the nuclei held, as in the main line of an X-ray photoelectron spectrum (XPS). It counts from the clean face's vacuum level, with the substrate's own lines held where they are on the clean face, as spectra are aligned in practice. A measured spectrum counts from the sample's Fermi level, and so lies several eV lower, so it's the distances between the lines here, the substrate's included, that compare with one. A shift is this line less the other, so that a positive one is a higher binding energy. Its initial-state part is the change in the depth of the shell's Kohn–Sham level without a hole, and its final-state part is the rest, which is negative where the hole is better screened. Satellites, multiplets and vibrations are left out.", "method": "Plane-wave PAW DFT in VASP 6.6.1, in r²SCAN, HSE06 and PBEsol, all on that one structure, with a cutoff of 450 eV, real-space projectors, Gaussian smearing of 0.05 eV, the Γ point, and the Coulomb kernel cut off across the vacuum. The PAW files are H, O and Al_GW. Each energy is the difference of two self-consistent total energies, with and without the hole (ΔSCF). The hole is spherical and has no spin, and the rest of the core is frozen. The runs have no spin. The electron leaves the slab. Our own classical correction turns the thin slab, with a hole in every cell, into a thick solid with one hole. It treats the hole as a charge in a layered dielectric (after Komsa and Pasquarello, Phys. Rev. Lett. 110, 095505, 2013), whose permittivity is the slab's own answer to a field in r²SCAN. With a hole the bands' fillings are held, with few or no empty bands, so VASP's warnings of too few bands and of their order are expected. The energy is minimised until a step gains under 3 meV, or for at most 16 steps (twice, if those still gain over 30), in PBEsol from the ground state's orbitals, and then in each other functional from the last one's. That aims at the state which grows out of the ground state, though where the hole pulls an empty level down, electrons can drift into it. Charges are Bader's, from critic2, and count the hole's own. They're only a rough guide to a shift, since a hole makes its atom's basin swell, and the border between two atoms of one element moves easily. A bond here is a distance within about 0.4 Å of the sum of two covalent radii.", "scale": "The calculation gives only differences, so each functional is made to match one measured line of each element, which no shift depends on: O 1s at 539.9 eV in H2O gas (as given by Ozaki et al., 2016); Al 2p3/2 at 72.7 eV from the Fermi level in aluminium (as given by Preobrajenski et al., 2021), with HSE06 made to match r²SCAN on AlCl3 gas instead. ", "known_errors": "Our lab check was on OH, water and small molecules on oxides, half of them on TiO₂. r²SCAN missed 14 measured shifts between two lines of one element in one sample by 0.30 eV on average, or 11% of their mean size (HSE06 by 0.31 eV and PBEsol by 0.29 eV), and by 1.1 at most, and had the right sign in 14 of the 14 of 0.2 eV or more. It missed 4 distances between lines of unlike elements by 0.34 eV on average, or 0.16% (HSE06 by 0.26 eV and PBEsol by 0.53 eV), and by 0.5 at most. That met our own marks. The scale of Al is set in a metallic crystal, and carries over to other materials less well. On such scales r²SCAN's binding energies of gases were off from measurements by -0.1 to +0.1 eV for Sn, -1.2 to -0.3 eV for Ti, -1.1 to -0.3 eV for Cr, +0.3 to +0.4 eV for Fe and +0.2 to +0.9 eV for Co (at most 0.3%), and no other element was tested. A distance between such a line and another element's has that error too, and shifts between like compounds should be surer. On the molecules by which we chose the PAW files, r²SCAN's shifts differed on average from those of all-electron PySCF, whose whole core relaxes, by 0.03 eV for O (2%; 8 molecules; 0.05 eV in the final-state part alone) and 0.15 eV for Al (6%; 6 molecules; 0.09 eV in the final-state part alone). In tests on a few insulators and semiconductors, a line moved by 0.03 eV on average and 0.16 at most with the holes twice as far apart, at the same coverage (21 holes, in PBEsol); by 0.03 eV on average and 0.10 at most with a thicker slab (9 holes, in PBEsol); by 0.01 eV on average and 0.08 at most with a finer k-mesh (15 holes, in PBEsol); by 0.03 eV on average and 0.13 at most with a cutoff of 600 eV and exact projectors (9 holes, in r²SCAN). Between our thin slabs of one compound, the distance of the substrate's own lines from each other varies by up to about 0.4 eV (0.7 in SrTiO₃). A line also depends on its structure: bonds 0.02 Å shorter moved one molecule's Hf 4f by 0.22 eV.", "substrate": {"about": "Its own lines are of a hole on one atom near the clean slab's middle, which is only 6 Å under its outermost atoms, moved by their initial-state shifts to the mean of that element's atoms there.", "binding_energy_eV": {"Al 2p3/2": {"r²SCAN": 79.81, "HSE06": 79.76, "PBEsol": 79.46}, "O 1s": {"r²SCAN": 536.52, "HSE06": 536.49, "PBEsol": 536.51}}, "electronic_permittivity_in_the_slab's_middle_in_r²SCAN": 3.1}, "lines": [{"line": "O 1s", "atom": "O1", "which_is": "O bonded to H and Al", "atoms_like_it_with_itself": 7, "bond_lengths_ang": {"H": [0.96], "Al": [1.7]}, "height_over_the_clean_face's_outermost_heavy_atom_ang": 0.0, "binding_energy_eV": {"r²SCAN": 537.04, "HSE06": 537.01, "PBEsol": 537.0}, "shifts": [{"from": "the substrate's own line", "eV": {"r²SCAN": 0.52, "HSE06": 0.53, "PBEsol": 0.49}, "initial-state_part_in_r²SCAN_eV": -0.57, "final-state_part_in_r²SCAN_eV": 1.09}], "in_r²SCAN": {"bader_charge_without_and_with_the_hole_e": [-1.44, null], "correction_for_the_hole's_images_already_included_eV": 2.58}}, {"line": "Al 2p3/2", "atom": "Al2", "which_is": "Al bonded to 4 O", "atoms_like_it_with_itself": 7, "bond_lengths_ang": {"O": [1.7, 1.74, 1.75, 1.85]}, "height_over_the_clean_face's_outermost_heavy_atom_ang": -1.7, "binding_energy_eV": {"r²SCAN": 79.44, "HSE06": 79.43, "PBEsol": 79.21}, "shifts": [{"from": "the substrate's own line", "eV": {"r²SCAN": -0.37, "HSE06": -0.33, "PBEsol": -0.25}, "initial-state_part_in_r²SCAN_eV": -0.87, "final-state_part_in_r²SCAN_eV": 0.5}], "in_r²SCAN": {"bader_charge_without_and_with_the_hole_e": [2.48, 2.97], "correction_for_the_hole's_images_already_included_eV": 2.4}}, {"line": "O 1s", "atom": "O3", "which_is": "O bonded to H and 3 Al", "atoms_like_it_with_itself": 7, "bond_lengths_ang": {"H": [0.97], "Al": [1.85, 1.92, 2.11]}, "height_over_the_clean_face's_outermost_heavy_atom_ang": -2.2, "binding_energy_eV": {"r²SCAN": 539.09, "HSE06": 539.08, "PBEsol": 538.93}, "shifts": [{"from": "the substrate's own line", "eV": {"r²SCAN": 2.57, "HSE06": 2.59, "PBEsol": 2.42}, "initial-state_part_in_r²SCAN_eV": 1.92, "final-state_part_in_r²SCAN_eV": 0.65}], "in_r²SCAN": {"bader_charge_without_and_with_the_hole_e": [-1.53, -0.94], "correction_for_the_hole's_images_already_included_eV": 2.35}}, {"line": "Al 2p3/2", "atom": "Al4", "which_is": "Al bonded to 6 O", "atoms_like_it_with_itself": 14, "bond_lengths_ang": {"O": [1.78, 1.8, 1.9, 1.92, 1.92, 1.98]}, "height_over_the_clean_face's_outermost_heavy_atom_ang": -3.3, "binding_energy_eV": {"r²SCAN": 79.55, "HSE06": 79.5, "PBEsol": 79.22}, "shifts": [{"from": "the substrate's own line", "eV": {"r²SCAN": -0.26, "HSE06": -0.27, "PBEsol": -0.24}, "initial-state_part_in_r²SCAN_eV": -0.38, "final-state_part_in_r²SCAN_eV": 0.12}], "in_r²SCAN": {"bader_charge_without_and_with_the_hole_e": [2.51, 2.99], "range_of_the_like_atoms'_initial-state_shifts_from_this_one_eV": [0.0, 0.33], "correction_for_the_hole's_images_already_included_eV": 2.28}}, {"line": "O 1s", "atom": "O5", "which_is": "O bonded to 3 Al", "atoms_like_it_with_itself": 14, "bond_lengths_ang": {"Al": [1.75, 1.8, 1.87]}, "height_over_the_clean_face's_outermost_heavy_atom_ang": -2.4, "binding_energy_eV": {"r²SCAN": 536.26, "HSE06": 536.24, "PBEsol": 536.27}, "shifts": [{"from": "the substrate's own line", "eV": {"r²SCAN": -0.26, "HSE06": -0.25, "PBEsol": -0.24}, "initial-state_part_in_r²SCAN_eV": -0.58, "final-state_part_in_r²SCAN_eV": 0.32}], "in_r²SCAN": {"bader_charge_without_and_with_the_hole_e": [-1.65, -0.92], "correction_for_the_hole's_images_already_included_eV": 2.33}}], "agreement_of_the_functionals": {"shifts_whose_sign_they_agree_on": 5, "shifts_whose_sign_they_disagree_on": 0, "their_mean_span": "0.07 eV, or 9% of the shifts' mean size"}, "structure": {"about": "In Å, with z along the outward normal. The atoms with lines are numbered, and the slab's nearest atoms follow.", "cell_ang": [[12.576, 0.0, 0.0], [-6.288, 10.891, 0.0], [0.0, 0.0, 23.0]], "atoms": ["O1 0.00 0.00 0.00", "Al2 5.46 -6.37 -1.69", "O3 3.20 -2.82 -2.25", "Al4 2.67 0.25 -3.26", "O5 8.71 -1.71 -2.43", "H 0.42 -0.61 0.61", "H 2.64 -2.93 -1.46", "Al 0.07 -0.15 -1.69", "O 5.39 -6.22 0.00", "O 6.90 -7.02 -2.41", "O 5.11 -4.82 -2.43", "Al 9.05 -3.26 -1.69", "O 1.51 -0.80 -2.41", "Al 7.16 -1.30 -3.26", "O 4.21 -0.15 -2.43", "O 4.10 -7.49 -2.25", "Al 4.56 -1.70 -1.69", "Al 9.76 -0.70 -3.59", "O 2.88 -1.14 -4.54", "O 3.70 1.30 -4.49", "Al 3.56 -4.42 -3.26", "O 2.30 1.85 -2.25", "O 1.26 0.83 -4.52", "Al 1.68 -2.25 -3.59", "H -1.85 -1.37 -1.46", "H 3.54 -7.59 -1.46", "H 5.81 -6.83 0.61", "H 1.75 1.74 -1.46", "H 7.13 -4.48 -1.46"]}, "run_times": ["the ground state of a slab in VASP, in PBEsol and then r²SCAN and then HSE06, with its answer to a field (182 atoms): 2,439 s on 16 vCPUs (AMD EPYC).", "a core hole of a slab in VASP, in PBEsol and then r²SCAN and then HSE06, 7 runs (182 atoms): 905 to 4,019 s each on 16 vCPUs (AMD EPYC, Intel Xeon)."]}